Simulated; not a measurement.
{"formula": "CoO2", "space_group": "Pbcn", "property": "relaxed structure and formation energy", "method": {"name": "r²SCAN+U (U = 2.3 eV on Co)", "program": "dft", "known_error": "On oxides and halides with a U in our tests, it missed measured formation enthalpies by 0.03 eV per atom and volumes by 1% on average. Its competing phases and elements may have used any of our builds. Put on one zero, their energies agreed within 0.13 meV per atom in nine of ten, but about one magnetic run in fifty ended in another state."}, "notes": ["A learned potential took the relaxation's first steps, and DFT finished it. No distortion of lower symmetry was looked for, except any that an order of spins or orbitals brings, so the crystal may be unstable against one.", "The hull is built from a list of measured and predicted phases of these elements, in the same method. Most of those were relaxed by a learned potential and then loosely by DFT, which in a few left the potential's cell as it was.", "The energies of the metals with a U, and of O₂, F₂ and Cl₂, each have a shift that is fitted to measured formation enthalpies.", "The states at the Fermi level are averaged over about 0.1 eV.", "The formation energy is relative to Co's fitted energy and O₂'s fitted energy.", "r²SCAN+U can choose the wrong magnetic order, or give one to a crystal that really has none."], "caution": "Some of these results are doubtful; see the notes after them.", "structure": {"cell": {"a": 3.988, "b": 5.282, "c": 4.797}, "sites": [["Co", "4c", 0, 0.1386, 0.25], ["O", "8d", 0.2492, 0.1105, 0.5767]], "relaxed_in": "r²SCAN+U (U = 2.3 eV on Co)", "before_relaxation": {"source": "a calculated one from the Open Quantum Materials Database", "space_group": "Pbcn", "cell": {"a": 4.02, "b": 5.253, "c": 4.769}, "sites": [["Co", "4c", 0, 0.1397, 0.25], ["O", "8d", 0.2479, 0.1099, 0.5774]]}}, "values": {"formation_energy_eV_per_atom": -0.878, "energy_above_hull_meV_per_atom": 140, "band_gap_eV": 0.0, "states_at_fermi_level_per_eV_per_atom": 0.11, "unenhanced_sommerfeld_coefficient_mJ_per_K2_per_mol_of_atoms": 0.27, "density_g_per_cm3": 5.98, "volume_Å3_per_atom": 8.42, "magnetic_order": "ferromagnetic", "kind_of_order_is_decided_in_this_method": true, "net_moment_μB_per_formula_unit": 1.0, "dimensions_of_bonding": 3, "is_polar": false, "nearest_neighbours_Å": {"Co–O": 1.85}, "neighbours": {"Co": "6 O (2 at 1.85 and 4 at 1.86 Å) [CoO₆ octahedron, angles 81 to 98°]", "O": "3 Co (1 at 1.85 and 2 at 1.86 Å)"}, "shortest_distances_of_other_pairs_Å": {"Co–Co": 2.81}, "lowest_mixture_of_other_formulas": [{"formula": "Co3O4", "space_group": "Fd-3m", "share_of_atoms": 0.778, "formation_energy_eV_per_atom": -1.309, "structure_is_from": "the Materials Project"}, {"formula": "O2", "share_of_atoms": 0.222}], "energy_above_that_mixture_meV_per_atom": 140}, "measured": ["Measured on CoO2 (Cm): volume 10.12 Å³/atom (diffraction)."], "notes_on_the_results": {"notes": ["Through its 6 O, Co shares edges with 2 Co, and corners with 8 Co (Co–O–Co 127°).", "Another structure of this formula, one from our own calculations in space group Pnnm, lies 11 meV per atom below the crystal. That structure has a formation energy of −0.890 eV per atom and 8.4 Å³ per atom, and is listed with 6 atoms in its primitive cell. On its own mesh of k-points, that structure's gap is zero in r²SCAN+U (a full calculation may find another magnetic order, and a gap that differs by about 1 eV).", "Another structure of this formula, in space group C2/m, lies 11 meV per atom above the crystal.", "Occupations of the d shells' natural orbitals, out of 1 for each spin, with U = 2.3 eV on Co: Co, majority 1.00, 0.99 × 2, 0.37, 0.35 and minority 0.94, 0.93, 0.83, 0.42, 0.39.", "It has no gap, as the valence and conduction bands overlap, by at least 0.21 eV.", "The crystal comes out as a metal with its U, which suits insulators: a U favours moments, and an order of charges or orbitals that would open a gap can be missed."]}, "run_times": {"relaxation_and_ground_state": ["The learned potential PET-OMat, first guess at the structure, which DFT may not use (12 atoms): 12 s on 4 vCPUs (AMD EPYC).", "r²SCAN+U single point, 23 runs (12 atoms): from 11 s (280 k-points, light settings) to 48 s (72 k-points, spin-polarised) on 4 vCPUs (Intel Xeon), summing to 9.5 min.", "r²SCAN+U single point, 15 runs (spin-polarised): from 12 s (24 atoms, 150 k-points, light settings) to 72 s (24 atoms, 448 k-points) on 16 vCPUs (Intel Xeon), summing to 6.3 min.", "r²SCAN+U search for the lowest filling of the orbitals, 2 runs (12 atoms, 36 k-points, spin-polarised, light settings): 4.0 to 5.8 min each on 4 vCPUs (Intel Xeon).", "r²SCAN+U relaxation, 6 runs (spin-polarised): from 17 s (12 atoms, 384 k-points, 6 steps) to 2.2 min (24 atoms, 192 k-points, 9 steps) on 16 vCPUs, summing to 4.5 min.", "r²SCAN+U single point with band energies, 6 runs (12 atoms, 896 k-points, spin-polarised): from 20 s (bands at 355 k-points) to 54 s (bands at 584 k-points) on 16 vCPUs (Intel Xeon), summing to 3.0 min.", "Together these used 5.0 vCPU-hours."]}}